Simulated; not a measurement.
{"formula": "C9H11CdClN6O", "space_group": "P-1", "property": "spin–orbit splittings at the band edges", "method": {"name": "r²SCAN with spin–orbit coupling", "program": "dft", "known_error": "In our tests on 11 semiconductors with no atom heavier than tellurium, r²SCAN's split-off energies were typically 5% under the measured ones (in Carrier and Wei, arXiv:cond-mat/0403409), while its gaps are usually too narrow, and its spin splittings have had only one test against measurement (Sakano et al., arXiv:1205.3005)."}, "notes": ["The bands, and so the gap, were made self-consistent with spin–orbit coupling, with no atom moved.", "The crystal has an inversion, which with time reversal keeps every level twofold, so no band's spins are split.", "Coordinates of k are in the reciprocal axes of the conventional cell.", "The remaining notes are on the crystal's structure and ground state.", "The gap in r²SCAN+rVV10 is typically 20 to 30% too narrow, by our tests."], "structure": {"cell": {"a": 6.915, "b": 9.664, "c": 9.829, "alpha": 78.5, "beta": 85.41, "gamma": 76.49}, "sites": [["Cd", "2i", 0.2348, 0.0188, 0.1459], ["C", "2i", 0.0423, 0.5183, 0.7399], ["C", "2i", 0.1254, 0.3212, 0.9367], ["C", "2i", 0.1263, 0.1441, 0.4455], ["C", "2i", 0.1507, 0.2102, 0.554], ["C", "2i", 0.2926, 0.5198, 0.906], ["C", "2i", 0.3316, 0.2457, 0.5635], ["C", "2i", 0.4002, 0.8948, 0.7434], ["C", "2i", 0.4449, 0.1467, 0.3593], ["C", "2i", 0.4812, 0.2139, 0.4644], ["O", "2i", 0.2088, 0.2606, 0.0474], ["N", "2i", 0.1225, 0.9371, 0.8502], ["N", "2i", 0.1532, 0.4468, 0.8634], ["N", "2i", 0.2133, 0.8793, 0.7442], ["N", "2i", 0.2489, 0.9863, 0.9114], ["N", "2i", 0.2692, 0.1125, 0.3495], ["N", "2i", 0.425, 0.9604, 0.8463], ["H", "2i", -0.0137, 0.1177, 0.4317], ["H", "2i", 0.0192, 0.2754, 0.8921], ["H", "2i", 0.0465, 0.3768, 0.2435], ["H", "2i", 0.0562, 0.5478, 0.2803], ["H", "2i", 0.0286, 0.231, 0.6291], ["H", "2i", 0.1446, 0.5356, 0.6506], ["H", "2i", 0.2184, 0.6307, 0.914], ["H", "2i", 0.3497, 0.4603, 1.0057], ["H", "2i", 0.3608, 0.2941, 0.648], ["H", "2i", 0.3746, 0.762, 0.5303], ["H", "2i", 0.4158, 0.5219, 0.8291], ["Cl", "2i", 0.2952, 0.7502, 0.2266]], "relaxed_in": "r²SCAN+rVV10", "starting_structure": "a measured one from the Crystallography Open Database"}, "values": {"r²SCAN_gap_without_the_coupling_eV": 3.6, "r²SCAN_gap_with_the_coupling_eV": 3.6, "valence_top_at": "Γ", "conduction_bottom_at": "near k = (0.46, −0.17, 0.25)", "valence_spin_splitting_meV": 0, "valence_spin_splitting_coefficient_α_eV_Å": 0, "conduction_spin_splitting_meV": 0, "conduction_spin_splitting_coefficient_α_eV_Å": 0}, "ground_state": {"method": "r²SCAN+rVV10", "program": "dft", "energy_above_hull_meV_per_atom": 215, "magnetic_order": "none"}, "notes_on_the_results": {"notes": ["Without the coupling, neither edge is a threefold level that lies clear of the other bands, so no split-off energy is given.", "The remaining notes are on the crystal's structure and ground state.", "Its volume ends 6% smaller than in the measured structure from which it began. The calculation leaves out thermal and zero-point expansion."]}, "run_times": {"this_property": ["r²SCAN single point, 2 runs (58 atoms): 12 s (18 k-points) and 30 s (72 k-points) on 16 vCPUs (AMD EPYC).", "r²SCAN single point with band energies, 2 runs (58 atoms, 18 k-points): 14 s (bands at 22 k-points) and 35 s (bands at 95 k-points) on 16 vCPUs (AMD EPYC).", "r²SCAN+SOC single point with band energies (58 atoms, 18 k-points, with a search for the band edges over many further k-points): 37 s on 16 vCPUs (AMD EPYC).", "Together these used 34 vCPU-minutes."]}}